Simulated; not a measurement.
{"formula": "Sr3Ga2Sn3", "space_group": "Cmcm", "property": "Mössbauer parameters", "of": {"nucleus": "119Sn"}, "method": {"name": "r²SCAN", "program": "dft", "known_error": "In our tests its isomer shifts missed 27 measured ones by 0.12 mm/s on average, and its splittings were typically a quarter off, and too large for tin(II)."}, "notes": ["The parameters are for atoms at rest. Velocities are for the γ ray of 23.87 keV. The splitting has the sign of eQVzz, for the excited level's tabulated quadrupole moment Q of −132 mb (Stone, IAEA, INDC(NDS)-0833, 2021). A site's number counts its element's sites in the structure's order.", "The isomer shift is against CaSnO₃ or SnO₂, from the density at the nucleus by a straight line that is fitted to the measured shifts of 27 sites. How well it ranks similar crystals hasn't been tested.", "Spin–orbit coupling is left out, which can move the gradients at and beside Sn. In our tests it moved some heavy elements' by next to nothing, and Bi's in Bi₂Se₃ by over half."], "values": {"sites": {"Sn1": {"isomer_shift_mm_per_s": 1.99, "quadrupole_splitting_mm_per_s": 1.95, "Vzz_1e21_V_per_m2": -23.5, "asymmetry": 0.11, "Vzz_axis": "along a"}, "Sn2": {"isomer_shift_mm_per_s": 2.15, "quadrupole_splitting_mm_per_s": -0.4, "Vzz_1e21_V_per_m2": 4.44, "asymmetry": 0.7, "Vzz_axis": "along a"}}, "mean_isomer_shift_mm_per_s": 2.1}, "structure": {"cell": {"a": 4.755, "b": 12.261, "c": 16.064}, "sites": [["Sr", "4c", 0, 0.1607, 0.25], ["Sr", "8f", 0, 0.4323, 0.1078], ["Ga", "8f", 0, 0.2605, 0.6017], ["Sn", "4c", 0, 0.8682, 0.25], ["Sn", "8f", 0, 0.1367, 0.0467]], "relaxed_in": "r²SCAN", "starting_structure": "a calculated one from the Alexandria database"}, "ground_state": {"method": "r²SCAN", "program": "dft", "energy_above_hull_meV_per_atom": 83, "magnetic_order": "none"}, "notes_on_the_results": {"notes": ["By Löwdin's projections, Sn1's valence shell holds 1.29 s and 2.96 p electrons, of which the p orbital along the axis of Vzz holds 1.19 electrons, and the two across it 0.89 each on average; Sn2's valence shell holds 1.32 s and 2.73 p electrons, of which the p orbital along the axis of Vzz holds 0.87 electrons, and the two across it 0.93 each on average. These counts move charge from anions to cations, so they compare only between sites with like neighbours, and to about 0.03 electron. In our tests such counts followed large changes of a gradient, but not always those of about 10%. In a few test crystals an s electron was worth about +3.6 mm/s of shift, and a p electron −0.4."]}, "run_times": {"this_property": ["r²SCAN single point with electric field gradients, 2 runs (16 atoms): 28 s (192 k-points) and 42 s (480 k-points) on 16 vCPUs (Intel Xeon).", "r²SCAN single point (16 atoms, 192 k-points): 48 s on 16 vCPUs (Intel Xeon).", "Together these used 31 vCPU-minutes."]}}